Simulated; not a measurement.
{"formula": "RaZr(AsO4)2", "space_group": "C2/m", "property": "refractive index and optical absorption", "method": {"name": "r²SCAN by independent particles, moved to HSE06's gap, without excitons, local fields, phonons or spin–orbit coupling", "program": "dft", "known_error": "In our tests on 54 crystals with direct gaps over 1.2 eV, it missed the refractive index measured below the gap by 3% on average, while Abbe numbers were about a quarter too high, and absorption near the edge was often only half the measured."}, "notes": ["Coordinates of k are in the reciprocal axes of the conventional cell.", "The remaining notes are on the crystal's structure and ground state.", "Nearly all the compounds of Ra from which the hull is built are copies of like elements' compounds, so a missing competing phase is likelier than usual.", "The gap in r²SCAN is typically 20 to 30% too narrow, by our tests."], "values": {"refractive_index_at_long_wavelengths": 1.73, "electronic_permittivity": 2.98, "refractive_index_at_589_nm": 1.75, "refractive_index_at_589_nm_by_polarisation": {"along b": 1.73, "at 18° from a": 1.74, "at 22° from c": 1.77}, "birefringence_at_long_wavelengths": 0.041, "birefringence_at_589_nm": 0.043, "abbe_number": 49, "onset_of_direct_absorption_at_1_per_μm_eV": 6.31, "onset_above_band_gap_eV": 0.47, "onset_of_direct_absorption_at_10_per_μm_eV": 6.8, "direct_absorption_at_589_nm_per_μm": 0, "efficiency_of_an_ideal_solar_cell_0.5_μm_thick_by_direct_absorption_percent": 0.0}, "structure": {"cell": {"a": 8.748, "b": 5.59, "c": 8.175, "beta": 93.78}, "sites": [["Ra", "2a", 0, 0, 0], ["Zr", "2c", 0, 0, 0.5], ["As", "4i", 0.3681, 0, 0.7136], ["O", "4i", 0.2295, 0, 0.5615], ["O", "4i", 0.3112, 0, 0.9033], ["O", "8j", 0.0223, 0.2536, 0.3126]], "relaxed_in": "r²SCAN", "starting_structure": "a guess, made by putting other elements into another crystal's structure, with its cell estimated from like compounds, by learned potentials and a fit to DFT's volumes"}, "ground_state": {"method": "r²SCAN", "program": "dft", "energy_above_hull_meV_per_atom": 0, "magnetic_order": "none"}, "notes_on_the_results": {"notes": ["Every transition is moved up by 1.23 eV, which makes the least direct gap 5.86 eV, as in HSE06. That is also its band gap, to within 0.02 eV.", "The transition across r²SCAN's least direct gap, at the zone-boundary point k = (1, 0, 0), is forbidden or nearly so: its Kane energy 2|p|²/m is under 0.01 eV. The first transition at that point whose mean Kane energy is 1 eV or more lies 1.14 eV higher.", "Direct absorption that is under 1 per μm, but can still matter in a thick piece, begins at the least direct gap of 5.86 eV.", "Some polarisation reaches 1 per μm at 6.16 eV, and at 6.65 eV all of them do, a spread of 0.49 eV. The first polarisation lies at 29° from a and the last at 23° from c, 87° apart.", "Up to 13 eV, the mean ε₂, smoothed by 0.1 eV, has peaks of 3.4 at 7.4 eV, 3.1 at 8.3 eV, 3.1 at 9.0 eV and 3.0 at 10.7 eV.", "The onsets share the error of HSE06's gap. In our tests on crystals other than halides to which it gave 4 to 6 eV, HSE06 missed 14 measured band gaps by 0.4 eV on average, nearly always too narrow, and 28 edges of absorption by as much, either way."]}, "run_times": {"this_property": ["HSE06 single point with band energies (12 atoms, 30 k-points, bands at 5 k-points): 18 s on 16 vCPUs (Intel Xeon).", "r²SCAN single point with independent-particle optics, 2 runs (12 atoms, 96 k-points): 32 s (1 k-point for the optics, 36 empty bands) and 6.9 min (51 empty bands, k·p interpolation between the k-points) on 4 vCPUs (Intel Xeon).", "Together these used 35 vCPU-minutes."]}}